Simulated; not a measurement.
{"fragment": "CHCN", "formula": "C2HN", "face": "CoSi₂(111)", "about": "Part of a network of reactions for the thermal atomic layer deposition of CoSi2 on itself. The slab was cut from the crystal at rev-vdW-DF2's lattice (a = 5.349 Å), and is 10.7 Å thick, with its lowest 50% of atoms held and Si outermost. In rev-vdW-DF2 it had the lowest surface energy of 18 endings of 9 low-index faces that aren't polar, each in its smallest cell, at chemical potentials midway between those of the film's equilibria with its two neighbouring solids. In rev-vdW-DF2's tests of this slab with Cl, CO and an adatom, a finer k-mesh than the energies' moved an energy of adsorption by up to 0.02 eV (1.6%), a wider cell (where the site was the same) by 0.01 eV (1.2%), and more held layers by 0.09 eV (7.5%), where the percentages are of those energies' mean size.", "method": "Plane-wave PAW DFT. rev-vdW-DF2 made the structures and vibrations, from starts that learned potentials proposed, and r²SCAN+rVV10, optB88-vdW and RPBE are single points on those structures. optB88-vdW is close kin to rev-vdW-DF2, so their agreement shows little, and RPBE has no dispersion, so it binds large fragments too weakly. A star marks what is adsorbed. Each fragment is alone in its cell on a clean face, where a film that grows is crowded and rough. Energies are electronic, with no zero-point energy unless they say so. The slab is Co36Si72, with its lowest 54 atoms held, in a cell of 1.12 nm² by 27.5 Å, with a dipole correction. Its k-mesh is 2×2 shifted for structures and 3×3 shifted for energies, which are extrapolated from a Gaussian smearing of 0.2 eV. Each energy had a search for lower electronic states. rev-vdW-DF2's also tested for a magnet, and the other methods have spin only where it found one. Free molecules and solids were relaxed in rev-vdW-DF2 too, in cells and meshes of their own, and each method has one cutoff for them and the slab. Atoms count as bonded within 1.22 times the sum of their covalent radii plus 0.1 Å, and hollows of different stacking aren't told apart. Wavenumbers are with the slab held still, so by the reduced mass the stretch of a bond to one of its atoms is too low, by up to about half where that atom is much the lighter.", "search": "The learned potential PET-MAD relaxed 112 starts, which were made by docking it at random sites. It then tried 64 changes to the lowest. Another learned potential relaxed 144 more starts. DFT relaxed 3 of the proposed structures.", "known_errors": ["Against 9 binding energies of H, O and small molecules on Ru, Rh and Ir, derived from measurements, the mean absolute error was 0.33 eV (29% of the mean size) in rev-vdW-DF2, 0.49 (43%) in r²SCAN+rVV10, 0.33 (29%) in optB88-vdW and 0.29 (25%) in RPBE. In rev-vdW-DF2, all of them were too strong. RPBE's error is mostly that of NH₃ and two alkanes, which it binds too weakly or not at all. In rev-vdW-DF2, 7 differences between them of over 0.2 eV (0.61 on average) were 25% off, and 100% had the right sign. So rev-vdW-DF2 missed our pass mark (0.2 eV and 25%, with differences under 50% off and 85% right in sign). Trends between faces are barely tested. No measured case had a halogen, a precursor or a large ligand, or was on Mo or a compound.", "A random 75 early fragments were searched again, about three times as hard and from another seed. In rev-vdW-DF2 that found a state over 0.1 eV lower (3% of a mean formation energy) in 6 of them, by at most 0.8 eV. The larger ones among them had had about 50 to 65 starts on PET-MAD, where later ones have 112."], "formation_energy_eV": {"reaction": "2 CH4(g) + NH3(g) → CHCN* + 5 H2(g)", "rev-vdW-DF2": 3.55, "r²SCAN+rVV10": 3.78, "optB88-vdW": 3.5, "RPBE": 4.35, "range": "0.85 eV, 22% of their mean size (0.28 eV without RPBE)", "signs": "agree"}, "in_rev-vdW-DF2": {"bonded": "C to 1 Co and 1 Si (×2); N to 1 Si", "bonds_to_the_slab_Å": {"C1–Si(s)": [1.89], "C1–Co(s)": [2.14], "C3–Si(s)": [2.29], "C3–Co(s)": [2.35], "N4–Si(s)": [1.85]}, "own_bonds_Å": {"C1–H2": 1.1, "C1–C3": 1.36, "C3–N4": 1.23}, "bader_charge_e": -1.39, "bader_charges_e": {"C1": -0.63, "H2": 0.09, "C3": 0.57, "N4": -1.42}, "work_function_eV": {"clean": 5.15, "with_it": 5.05}, "d_band_centre_of_the_bonded_atoms_when_clean_eV": -1.26, "largest_move_of_a_slab_atom_Å": 0.14, "poses_and_their_eV_above_it_on_the_structures_mesh": [["C to 1 Co and 1 Si (×2); N to 1 Si", 0.0], ["C to 1 Co and 1 Si; N to 1 Si", 0.16], ["C to 1 Si; C to 1 Co and 1 Si; N to 1 Co and 1 Si", 0.29]], "structure_Å": "C1 0.00 0.00 1.36; H2 -0.38 0.86 1.93; C3 1.24 -0.49 1.61; N4 2.33 -1.02 1.81; Co(s) 0.87 0.33 -0.56; Si(s) -1.11 -0.85 0.09; Si(s) 2.88 -0.87 0.05"}, "run_times": ["a search for a fragment's poses with the learned potential PET-MAD (112 atoms): 542 s on 16 vCPUs (AMD EPYC).", "relaxations with a learned potential, and not DFT (112 atoms): 19 s on one shared H100.", "rev-vdW-DF2 relaxation of a slab, 4 runs (108 to 112 atoms): 32 to 120 s each on 16 vCPUs (AMD EPYC).", "rev-vdW-DF2 single point on a slab, with a search for lower electronic states, 3 runs (108 to 112 atoms): 19 to 250 s each on 16 vCPUs (AMD EPYC).", "r²SCAN+rVV10 single point on a slab, with a search for lower electronic states, 2 runs (108 to 112 atoms): 115 to 151 s each on 16 vCPUs (AMD EPYC).", "optB88-vdW single point on a slab, with a search for lower electronic states, 2 runs (108 to 112 atoms): 45 to 67 s each on 16 vCPUs (AMD EPYC).", "RPBE single point on a slab, with a search for lower electronic states, 2 runs (108 to 112 atoms): 34 to 51 s each on 16 vCPUs (AMD EPYC).", "rev-vdW-DF2 force constants of an adsorbate by finite differences in the DFT code (112 atoms): 467 s on 16 vCPUs (AMD EPYC)."]}